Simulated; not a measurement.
{"formula": "BiZrSbO6", "space_group": "P-31c", "property": "relaxed structure and formation energy", "method": {"name": "r²SCAN", "program": "dft", "known_error": "On oxides and halides in our tests, it missed measured formation enthalpies by 0.07 eV per atom and volumes by 1% on average. Its competing phases and elements may have used any of our builds. Put on one zero, their energies agreed within 0.13 meV per atom in nine of ten, but about one magnetic run in fifty ended in another state."}, "notes": ["A learned potential took the relaxation's first steps, and DFT finished it. No distortion of lower symmetry was looked for, except any that an order of spins or orbitals brings, so the crystal may be unstable against one.", "The values with spin–orbit coupling rest on a further run, with no atom moved. All the others leave it out. In our tests on four compounds of Pb, formation energies lay 0.12 eV per atom below measured enthalpies on average without the coupling, and 0.03 below with it.", "The hull is built from a list of measured and predicted phases of these elements, in the same method. Most of those were relaxed by a learned potential and then loosely by DFT, which in a few left the potential's cell as it was.", "In our tests the cohesive energies of 22 transition metals missed by 0.4 eV per atom on average, and a compound carries its elements' errors in proportion.", "Without spin–orbit coupling, which lowers free atoms of Tl, Pb, Bi and Po, the cohesive energy is too high.", "Our list of phases has no other structure of this formula, so none was compared.", "With spin–orbit coupling a gap in r²SCAN is usually too narrow, so it needn't be nearer the real one than the gap without."], "values": {"formation_energy_eV_per_atom": -2.168, "energy_above_hull_meV_per_atom": 89, "cohesive_energy_eV_per_atom": 5.23, "band_gap_eV": 2.64, "gap_is_direct": true, "least_direct_gap_eV": 2.64, "density_g_per_cm3": 6.86, "volume_Å3_per_atom": 13.92, "magnetic_order": "none", "formation_energy_with_spin_orbit_eV_per_atom": -2.103, "band_gap_with_spin_orbit_eV": 2.37, "least_direct_gap_with_spin_orbit_eV": 2.37, "dimensions_of_bonding": 3, "is_polar": false, "nearest_neighbours_Å": {"Sb–O": 1.99, "Zr–O": 2.1, "Bi–O": 2.4}, "neighbours": {"Bi": "6 O at 2.40 Å [BiO₆ octahedron]", "Zr": "6 O at 2.10 Å [ZrO₆ octahedron, angles 77 to 96°]", "Sb": "6 O at 1.99 Å [SbO₆ octahedron, angles 83 to 93°]", "O": "1 Sb at 1.99 Å, 1 Zr at 2.10 Å (Sb–O–Zr 100°) and 1 Bi at 2.40 Å"}, "shortest_distances_of_other_pairs_Å": {"Zr–Sb": 3.14, "Bi–Zr": 3.98, "Bi–Sb": 3.98}, "lowest_mixture_of_other_formulas": [{"formula": "BiSbO4", "space_group": "C2/c", "share_of_atoms": 0.667, "formation_energy_eV_per_atom": -1.516, "structure_is_from": "the Materials Project"}, {"formula": "ZrO2", "space_group": "P2_1/c", "share_of_atoms": 0.333, "formation_energy_eV_per_atom": -3.742, "structure_is_from": "the Materials Project"}], "energy_above_that_mixture_meV_per_atom": 89}, "structure": {"cell": {"a": 5.432, "c": 9.808}, "sites": [["Bi", "2b", 0, 0, 0], ["Zr", "2c", "1/3", "2/3", 0.25], ["Sb", "2d", "2/3", "1/3", 0.25], ["O", "12i", 0.0157, 0.3717, 0.6389]], "relaxed_in": "r²SCAN", "before_relaxation": {"source": "a calculated one from the Alexandria database", "space_group": "P-31c", "cell": {"a": 5.494, "c": 9.895}, "sites": [["Bi", "2b", 0, 0, 0], ["Zr", "2c", "1/3", "2/3", 0.25], ["Sb", "2d", "2/3", "1/3", 0.25], ["O", "12i", 0.0152, 0.3706, 0.6384]]}}, "notes_on_the_results": {"notes": ["Through its 6 O, Bi shares corners with 6 Zr and 6 Sb. Through its 6 O, Zr shares edges with 3 Sb, and corners with 6 Bi. Through its 6 O, Sb shares edges with 3 Zr, and corners with 6 Bi.", "The formation energy is relative to rhombohedral Bi, ω-Zr (lower in r²SCAN than its usual form), rhombohedral Sb and O₂ molecules.", "No moments survive from a start with parallel spins.", "The band gap is direct, at Γ.", "Without spin–orbit coupling, a wide gap in r²SCAN of an oxide of Bi is typically within about 10% of the measured edge of absorption."]}, "run_times": {"relaxation_and_ground_state": ["The learned potential PET-MAD, first guess at the structure, which DFT may not use (18 atoms): 14 s on 4 vCPUs (AMD EPYC).", "r²SCAN single point, 3 runs (18 atoms): from 9 s (32 k-points) to 16 s (196 k-points) on 4 vCPUs (AMD EPYC), summing to 38 s.", "r²SCAN relaxation (18 atoms, 48 k-points, 5 steps): 15 s on 4 vCPUs (AMD EPYC).", "r²SCAN single point with band energies (18 atoms, 48 k-points, bands at 51 k-points): 10 s on 16 vCPUs (AMD EPYC).", "r²SCAN single point with band energies (18 atoms, 48 k-points, bands at 3 k-points): 10 s on 4 vCPUs (AMD EPYC).", "r²SCAN+SOC single point with band energies, 2 runs (18 atoms, 32 k-points): 9 s (bands at 8 k-points) and 12 s (with a search for the band edges over many further k-points) on 16 vCPUs (AMD EPYC).", "Together these used 13 vCPU-minutes."]}}